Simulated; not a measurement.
{"step": "Mo(NH2)F2* → Mo(NH2)F* + F*", "face": "β-Mo₂N(001)", "about": "Part of a network of reactions for the thermal atomic layer deposition of Mo2N on itself. The slab was cut from the crystal at rev-vdW-DF2's lattice (a = 4.244, c = 7.987 Å), and is 10.3 Å thick, with its lowest 67% of atoms held and Mo and N outermost. In rev-vdW-DF2 it had the lowest surface energy of 12 endings with the film's own formula, of 8 low-index faces that aren't polar, each in its smallest cell. In rev-vdW-DF2's tests of this slab with Cl, CO and an adatom, a finer k-mesh than the energies' moved an energy of adsorption by up to 0.03 eV (1.3%), a wider cell (where the site was the same) by 0.01 eV (0.4%), and more held layers by 0.01 eV (0.6%), where the percentages are of those energies' mean size. In rev-vdW-DF2 3.5% of the bulk crystal's phonon modes are imaginary, down to 125i cm⁻¹, so it may distort, though this slab didn't. By that functional's static energies this ending would take up more N wherever the film is stable, so a lone fragment here binds to a face that would probably be partly covered. Vibrations are taken on a rigid slab, so by the reduced mass the stretch of a bond to one of its N, other than H's, can be a quarter or more too low. The film is taken to be this form of the crystal, though it may grow in another, or be amorphous.", "method": "Plane-wave PAW DFT in our DFT code. rev-vdW-DF2 made the structures and vibrations, from starts that learned potentials proposed, and r²SCAN+rVV10, optB88-vdW and RPBE are single points on those structures. optB88-vdW is close kin to rev-vdW-DF2, so their agreement shows little, and RPBE has no dispersion, so it binds large fragments too weakly. A star marks what is adsorbed. Each fragment is alone in its cell on a clean face, where a film that grows is crowded and rough. Energies are electronic, with no zero-point energy unless they say so. The slab is Mo72N36, with its lowest 72 atoms held, in a cell of 1.08 nm² by 27.5 Å, with a dipole correction. Its k-mesh is 2×2 shifted for structures and 3×3 shifted for energies, which are extrapolated from a Gaussian smearing of 0.2 eV. Each energy had a search for lower electronic states. rev-vdW-DF2's also tested for a magnet, and the other methods have spin only where it found one. Wavenumbers are with the slab held still, so by the reduced mass the stretch of a bond to one of its atoms is too low, by up to about half where that atom is much the lighter. Reactants and products are each at their lowest found, and apart, from runs that aren't among those timed here. Atoms count as bonded within 1.22 times the sum of their covalent radii plus 0.1 Å, and hollows of different stacking aren't told apart.", "search": "The learned potential PET-MAD began 18 scans and 40 guesses with the bonds half made, and refined the lowest, which it also tried at 24 other places. Another learned potential climbed from 32 copies of the lowest tops. DFT tried 4 of the lowest paths, and a lower one may exist. Moves between sites and conformers are taken to be faster than the step. One calculator jumped between all these structures, which is the likely cause of any warning on its trajectory's energy.", "known_errors": ["Against 15 barriers of small molecules on Ru, Rh, Ir and NiAl, derived from measurements (three are those of functionals that match molecular beams, one of them RPBE), the mean absolute error was 0.41 eV (46% of the mean size) in rev-vdW-DF2, 0.50 (55%) in r²SCAN+rVV10, 0.35 (39%) in optB88-vdW and 0.16 (18%) in RPBE. On average rev-vdW-DF2 put the 7 from the gas 0.56 eV (77%) too low, the 5 splittings on the surface 0.29 eV (31%) too low and the 3 recombinations 0.28 eV (22%) too high. In rev-vdW-DF2, 29 differences between them of over 0.2 eV (0.87 on average) were 58% off, and 86% had the right sign. So rev-vdW-DF2 missed our pass mark (0.2 eV and 25%, with differences under 50% off and 85% right in sign). RPBE met it. Trends between faces are barely tested. No measured case had a halogen, a precursor or a large ligand, or was on Mo or a silicide.", "In all 26 whole reactions that were checked against tabulated enthalpies (of metal halides, carbonyls and RuO₄), all four methods put the way from the gaseous precursor to the film too far uphill, by a mean 1.6 to 1.9 eV a molecule (47% to 57% of the mean size). Their spread doesn't show this error, and how it's shared among the steps is unknown.", "A random 162 steps were searched again on PET-MAD alone, about three times as hard and from another seed. In rev-vdW-DF2 its top was over 0.1 eV lower (about 14% of a typical barrier) in 24, and that much higher in 11. Only 10 of the lower ones were converged saddles that lead to the products, and those were at most 0.5 eV lower.", "As a test of the program alone, VASP made r²SCAN+rVV10 single points on the same structures for 1099 steps of smaller fragments without spin. Its barriers differed from our DFT code's by a mean 0.004 eV (0.6% of their mean size), and by at most 0.03."], "outcome": "The top is a saddle that was converged on DFT's forces, with a negative curvature along its mode. DFT relaxations from its two sides gave the structures before and after it. Those could stop at 0.05 eV/Å, so either may be a shelf and no true minimum.", "top_above_the_reactants_eV": {"rev-vdW-DF2": 0.51, "r²SCAN+rVV10": 0.56, "optB88-vdW": 0.4, "RPBE": 0.53, "range": "0.16 eV, 32% of their mean size (0.16 eV without RPBE)"}, "reaction_energy_eV": {"rev-vdW-DF2": 0.06, "r²SCAN+rVV10": 0.1, "optB88-vdW": -0.05, "RPBE": 0.02, "range": "0.15 eV, of values near zero (0.15 eV without RPBE)", "signs": "differ"}, "rates": {"about": "By transition-state theory, at kT/h over the highest in free energy of the top and the two sides, with no tunnelling, diffusion or count of equivalent paths. Where two fragments meet, a constant is per site, and is to be multiplied by both coverages. The adsorbate's atoms vibrate harmonically on a rigid slab, with imaginary modes and those under 50 cm⁻¹ raised to that, which understates the entropy of what is loosely bound.", "°C": [200, 300, 400], "forward": {"rev-vdW-DF2_zero_point_change_to_the_top_eV": -0.03, "rev-vdW-DF2_prefactor_over_the_top_at_300_°C_per_s": "3.2e+12", "log10_rate_constant_per_s": {"rev-vdW-DF2": [7.4, 8.3, 9.0], "r²SCAN+rVV10": [6.9, 7.9, 8.6], "optB88-vdW": [8.6, 9.3, 9.8], "RPBE": [7.2, 8.2, 8.8], "range": [1.7, 1.4, 1.2], "range_without_RPBE": [1.7, 1.4, 1.2]}}, "backward": {"rev-vdW-DF2_zero_point_change_to_the_top_eV": -0.01, "rev-vdW-DF2_prefactor_over_the_top_at_300_°C_per_s": "3.1e+12", "log10_rate_constant_per_s": {"rev-vdW-DF2": [7.8, 8.6, 9.2], "r²SCAN+rVV10": [7.7, 8.6, 9.2], "optB88-vdW": [7.8, 8.7, 9.3], "RPBE": [7.3, 8.2, 8.8], "range": [0.5, 0.5, 0.5], "range_without_RPBE": [0.1, 0.1, 0.1]}}}, "in_rev-vdW-DF2": {"apart": {"Mo(NH2)F2*": "Mo to 4 Mo; F to 1 Mo; N to 1 Mo", "Mo(NH2)F*": "Mo to 4 Mo; F to 1 Mo; N to 1 Mo", "F*": "F to 1 Mo"}, "along_the_path": {"before": {"eV_against_the_top_on_the_structures_mesh": -0.35, "parting_Mo1–F3_Å": 2.32, "bonded": "Mo to 4 Mo; F to 1 Mo (×2); N to 1 Mo"}, "top": {"eV_against_the_top_on_the_structures_mesh": 0.0, "parting_Mo1–F3_Å": 3.58, "bonded": "Mo to 4 Mo; F to 1 Mo (×2); N to 1 Mo"}, "after": {"eV_against_the_top_on_the_structures_mesh": -0.47, "parting_Mo1–F3_Å": 5.01, "bonded": "Mo to 4 Mo; F to 1 Mo (×2); N to 1 Mo"}}, "at_the_top": {"bonds_to_the_slab_Å": {"Mo1–Mo(s)": [2.29, 2.75, 2.78, 3.05], "F2–Mo(s)": [2.14], "F3–Mo(s)": [2.06], "N4–Mo(s)": [2.16]}, "own_bonds_Å": {"Mo1–F2": 2.04, "Mo1–N4": 2.08, "N4–H5": 1.03, "N4–H6": 1.03}, "bader_charge_e": -1.19, "bader_charges_e": {"Mo1": 0.71, "F2": -0.7, "F3": -0.72, "N4": -1.2, "H5": 0.35, "H6": 0.37}, "work_function_eV": {"clean": 4.15, "with_it": 3.99}, "d_band_centre_of_the_bonded_atoms_when_clean_eV": -0.3, "largest_move_of_a_slab_atom_Å": 0.32, "wavenumbers_cm-1": "105i 108 118 157 179 196 223 287 385 387 472 534 619 705 709 1482 3315 3401", "structure_Å": "Mo1 0.00 0.00 1.55; F2 1.25 -1.57 1.90; F3 -2.86 -2.16 1.51; N4 -1.60 1.27 1.93; H5 -1.43 2.21 2.32; H6 -2.40 0.85 2.42; Mo(s) 1.12 1.16 -0.07; Mo(s) -1.82 -1.70 -0.21; Mo(s) 1.11 -1.78 -0.23; Mo(s) -1.75 1.24 -0.22"}}, "run_times": ["a search for a fragment's poses with the learned potential PET-MAD (114 atoms): 653 s on 16 vCPUs (AMD EPYC).", "a search for a step's saddles with the learned potential PET-MAD (114 atoms): 1,214 s on 16 vCPUs (Intel Xeon).", "rev-vdW-DF2 search for a saddle and its ends in our DFT code, with the learned potential PET-MAD choosing the steps, 2 runs (114 atoms): 1,261 to 1,381 s each on 16 vCPUs (AMD EPYC).", "rev-vdW-DF2 relaxation of a slab in our DFT code (108 atoms): 56 s on 16 vCPUs (AMD EPYC).", "rev-vdW-DF2 single point on a slab in our DFT code, with a search for lower electronic states, 3 runs (108 to 114 atoms): 31 to 1,487 s each on 16 vCPUs (AMD EPYC, Intel Xeon).", "r²SCAN+rVV10 single point on a slab in our DFT code, with a search for lower electronic states, 2 runs (108 to 114 atoms): 177 to 227 s each on 16 vCPUs (AMD EPYC).", "optB88-vdW single point on a slab in our DFT code, with a search for lower electronic states, 2 runs (108 to 114 atoms): 95 to 272 s each on 16 vCPUs (Intel Xeon).", "RPBE single point on a slab in our DFT code, with a search for lower electronic states, 2 runs (108 to 114 atoms): 122 to 195 s each on 16 vCPUs (Intel Xeon).", "searches for saddles and their ends with a learned potential, and not DFT (114 atoms): 23 s on one shared H100.", "rev-vdW-DF2 force constants of an adsorbate by finite differences in our DFT code (114 atoms): 749 s on 16 vCPUs (AMD EPYC)."]}